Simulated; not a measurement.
{"formula": "ZnIn2S4", "space_group": "P6_3mc", "property": "electric field gradients and quadrupole couplings", "method": {"name": "r²SCAN+rVV10", "program": "dft", "known_error": "In our tests on 74 crystals, 83 quadrupole couplings of various elements lay typically 10% from the measured ones, and within 25% four times in five, though small ones can be far off."}, "notes": ["The gradients are for atoms at rest. Vzz is the tensor's principal value of largest size. A coupling is the size of eQVzz/h, for the isotope's tabulated quadrupole moment Q (Stone, IAEA, INDC(NDS)-0833, 2021). A site's number counts its element's sites in the structure's order.", "Spin–orbit coupling is left out, which can move the gradients at and beside In. In our tests it moved some heavy elements' by next to nothing, and Bi's in Bi₂Se₃ by over half.", "The remaining notes are on the crystal's structure and ground state.", "A real form can lie above another if it is made at high pressure or temperature. DFT can also misrank two forms, as r²SCAN puts rutile above anatase, and hcp Co above bcc."], "caution": "The crystal's structure or ground state is in some doubt; see the notes after the results.", "values": {"sites": {"Zn": {"Vzz_1e21_V_per_m2": 8.5, "asymmetry": 0.0, "isotope": "67Zn", "quadrupole_coupling_size_MHz": 25.1, "highest_NQR_line_MHz": 7.53}, "In1": {"Vzz_1e21_V_per_m2": 5.0, "asymmetry": 0.0, "Vzz_axis": "along c", "isotope": "115In", "quadrupole_coupling_size_MHz": 93.3, "highest_NQR_line_MHz": 15.6}, "In2": {"Vzz_1e21_V_per_m2": -3.22, "asymmetry": 0.0, "Vzz_axis": "along c (towards a neighbouring S)", "isotope": "115In", "quadrupole_coupling_size_MHz": 60.1, "highest_NQR_line_MHz": 10.0}, "S1": {"Vzz_1e21_V_per_m2": -2.84, "asymmetry": 0.0, "isotope": "33S", "quadrupole_coupling_size_MHz": 4.76, "highest_NQR_line_MHz": 2.38}, "S2": {"Vzz_1e21_V_per_m2": -5.11, "asymmetry": 0.0, "isotope": "33S", "quadrupole_coupling_size_MHz": 8.58, "highest_NQR_line_MHz": 4.29}, "S3": {"Vzz_1e21_V_per_m2": 8.27, "asymmetry": 0.0, "isotope": "33S", "quadrupole_coupling_size_MHz": 13.9, "highest_NQR_line_MHz": 6.94}, "S4": {"Vzz_1e21_V_per_m2": -7.13, "asymmetry": 0.0, "isotope": "33S", "quadrupole_coupling_size_MHz": 12.0, "highest_NQR_line_MHz": 5.98}}}, "structure": {"cell": {"a": 3.875, "c": 24.458}, "sites": [["Zn", "2a", 0, 0, 0], ["In", "2b", "1/3", "2/3", 0.1562], ["In", "2b", "1/3", "2/3", 0.8187], ["S", "2a", 0, 0, 0.1051], ["S", "2a", 0, 0, 0.3619], ["S", "2b", "1/3", "2/3", 0.7189], ["S", "2b", "1/3", "2/3", 0.9791]], "relaxed_in": "r²SCAN+rVV10", "starting_structure": "a measured one from the Crystallography Open Database"}, "ground_state": {"method": "r²SCAN+rVV10", "program": "dft", "energy_above_hull_meV_per_atom": 79, "magnetic_order": "none"}, "notes_on_the_results": {"notes": ["By Löwdin's projections, In1's p orbital along the axis of Vzz holds 0.50 electrons, and the two across it 0.52 each on average; In2's p orbital along the axis of Vzz holds 0.53 electrons, and the two across it 0.50 each on average. These counts move charge from anions to cations, so they compare only between sites with like neighbours, and to about 0.03 electron. In our tests an imbalance of under 0.2 electron followed the gradient poorly.", "The remaining notes are on the crystal's structure and ground state.", "The crystal's relaxation moved far from the starting structure.", "The crystal lies 79 meV per atom above another structure of this formula, one from the Materials Project in space group Fd-3m.", "At its size, the gap in r²SCAN+rVV10 is typically 20 to 40% too narrow, by our tests, and can be under half the real one."]}, "run_times": {"this_property": ["r²SCAN+rVV10 single point with electric field gradients (14 atoms, 200 k-points): 29 s on 4 vCPUs (AMD EPYC).", "r²SCAN+rVV10 single point (14 atoms, 200 k-points): 37 s on 4 vCPUs (AMD EPYC).", "Together these used 4.4 vCPU-minutes."]}}